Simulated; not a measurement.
{"formula": "FeAl", "space_group": "Pm-3m", "property": "the elastic constants, and the bulk, shear and Young's moduli", "method": {"name": "small strains, starting from the crystal as relaxed in LDA", "program": "our DFT code", "run_in": "LDA", "as_run": ["Our DFT code strained the relaxed crystal, in LDA."], "in_general": "The cell is strained slightly along each independent direction, its atoms are relaxed, and the elastic constants are read from the stresses, in the ground state's own method and magnetic order. The moduli are Hill's means for a dense polycrystal at 0 K. They say how a perfect crystal gives at first, and nothing of when it yields or breaks. Our DFT code, VASP or ABINIT gives the forces and stresses, and our own scripts fit the constants to them. Outside our DFT code they also relax the atoms, and they correct VASP's stress for its cutoff."}, "notes": ["Our DFT code strained the relaxed crystal, in LDA."], "values": {"bulk_modulus_in_GPa": 205, "shear_modulus_in_GPa": 118, "Young's_modulus_in_GPa": 298}, "structure": {"cell": {"a": 2.816}, "sites": [["Fe", "1a", 0, 0, 0], ["Al", "1b", 0.5, 0.5, 0.5]], "relaxed_in": "LDA", "starting_structure": "a measured one from the Crystallography Open Database"}, "notes_on_the_results": {"notes": ["Elastic constants in GPa (atoms relaxed under strains of about 2%): C₁₁ = 306, C₁₂ = 155, C₄₄ = 160.", "A polycrystal, by Hill's mean: bulk modulus 205 GPa, shear modulus 118 GPa, Young's modulus 298 GPa, Poisson's ratio 0.26."]}, "run_times": {"this_calculation": ["Our DFT code, LDA relaxation in a fixed cell for the elastic constants, 2 runs (2 atoms, 29×29×29 k-mesh, spin-polarised, 1 step): 16 to 26 s each on 16 vCPUs.", "Our DFT code, LDA relaxation in a fixed cell for the elastic constants (2 atoms, 29×29×29 k-mesh, spin-polarised, 1 step): 7 s on 4 vCPUs (AMD EPYC).", "Together these used 12 vCPU-minutes."]}}